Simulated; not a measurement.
{"formula": "Ce2NiN2", "space_group": "I4/mmm", "property": "band gap", "method": {"name": "HSE06, without phonons or spin–orbit coupling", "program": "dft", "known_error": "In our tests HSE06 left no gap in two magnets that are measured to have one of about 1 eV or more."}, "notes": ["The calculation keeps the crystal's symmetry, so it could miss a gap that needs orbitals or charges to order, or atoms to pair.", "The remaining notes are on the crystal's structure and ground state.", "r²SCAN leaves the 4f electron of trivalent Ce at the Fermi level, which can make an insulator a metal. A partly filled 4f shell has several states in r²SCAN, and a calculation can end in one that is up to 0.1 eV per atom above the lowest."], "caution": "The crystal's structure or ground state is in some doubt; see the notes after the results.", "values": {"band_gap_eV": 0.0, "sizes_of_the_largest_moments_within_atomic_spheres_μB": {"Ce": 0.84}}, "structure": {"cell": {"a": 3.593, "c": 11.898}, "sites": [["Ce", "4e", 0, 0, 0.3539], ["Ni", "2a", 0, 0, 0], ["N", "4e", 0, 0, 0.1581]], "relaxed_in": "r²SCAN", "starting_structure": "a calculated one from the Alexandria database"}, "ground_state": {"method": "r²SCAN", "program": "dft", "energy_above_hull_meV_per_atom": 0, "band_gap_eV": 0.0, "magnetic_order": "antiferromagnetic"}, "notes_on_the_results": {"notes": ["The bands touch, cross or nearly do, so any gap is under 0.05 eV.", "The band edges aren't followed once the gap has closed, so how far the bands overlap or have crossed is unknown.", "The remaining notes are on the crystal's structure and ground state.", "Only some starts reach its moments, and DFT often gives such a metal moments that the real one lacks, so this one's may not be real."]}, "run_times": {"this_property": ["HSE06 single point with band energies, 2 runs (5 atoms, 243 k-points, bands at 6 k-points, spin-polarised): 2.8 to 9.6 min each on 16 vCPUs (Intel Xeon).", "PBEsol+U single point, 2 runs (5 atoms, 32 k-points, spin-polarised): 10 to 11 s each on 4 vCPUs (Intel Xeon).", "PBEsol+U search for the lowest filling of the orbitals (5 atoms, 32 k-points, spin-polarised, light settings): 19 s on 4 vCPUs (Intel Xeon).", "Together these used 3.3 vCPU-hours."]}}